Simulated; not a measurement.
{"series": "Films of TiN(001) between two crystals of W(110)", "what_changes": "the film's thickness", "about": "These values are gathered from the members' own records, and the series may have further members that aren't given here. A pair of members is compared in the methods that have both. The methods disagree on it if two put it in opposite orders, each by more than any stated margin, and it's otherwise too close to tell if one is within that margin. Signs are counted likewise. A percentage is null where the mean size is within the margin. Agreement between methods doesn't show that they're right.", "quantities": [{"quantity": "the specific resistance at 300 K, in fΩ m²", "methods_and_checks": ["Landauer transmission at zero bias between perfect leads, by plane-wave DFT, with every method on one structure. The value is 1/G − (1/G₁ + 1/G₂)/2, where G₁ and G₂ are the ballistic conductances of the two leads alone. This method missed its lab check. On sharp joins of 27 pairs of elemental metals, the main method differed from the resistances measured in cold, mostly sputtered multilayers by a factor of 1.8 on average, with 16 too high, and several off by over threefold. A magnet counted by a quarter of the sum of its two spins' resistances. Without the 4 pairs that mix most in those samples the mean factor was 1.6. Where two pairs' measurements differ by over 75%, it ordered them rightly 83% of the time. Through a layer of h-BN it was many orders of magnitude under the one measurement, whose transferred sheet may not have been in clean contact. We found no usable measurement for a conducting liner, a residue or a compound's join."], "members": [{"member": "1 atomic plane of TiN(001)", "note": "15:12:15 cells of W:TiN:W, with their closest rows of metal atoms 8° apart and strains of up to 2.2%. The TiN is partly rebuilt, with its atoms 1.2 Å from its crystal's sites on average, and up to 2.6 Å. Other forms, in r²SCAN: 2.01 (0.03 J/m² higher).", "r²SCAN": 2.05, "PBEsol": 1.9, "LAK": 2.18, "PBEsol+SOC": 2.12}, {"member": "2 atomic planes of TiN(001)", "note": "15:12:15 cells of W:TiN:W, with their closest rows of metal atoms 8° apart and strains of up to 2.2%.", "r²SCAN": 2.21, "PBEsol": 2.03, "LAK": 2.45, "PBEsol+SOC": 2.37}, {"member": "4 atomic planes of TiN(001)", "note": "15:12:15 cells of W:TiN:W, with their closest rows of metal atoms 8° apart and strains of up to 2.2%.", "r²SCAN": 2.67, "PBEsol": 2.62, "LAK": 2.87}, {"member": "6 atomic planes of TiN(001)", "note": "15:12:15 cells of W:TiN:W, with their closest rows of metal atoms 8° apart and strains of up to 2.2%.", "r²SCAN": 3.21, "PBEsol": 3.0, "LAK": 3.61}], "agreement": {"margin": 0.02, "all methods": {"on_each_member's_sign": {"agree": 4, "disagree": 0}, "on_each_pair's_order": {"agree": 6, "disagree": 0}}, "PBEsol against r²SCAN": {"on_each_member's_sign": {"agree": 4, "disagree": 0}, "on_each_pair's_order": {"agree": 6, "disagree": 0}, "mean_difference": -0.147, "mean_absolute_difference_as_percent_of_the_mean_size": 5.8, "mean_absolute_difference_in_changes_between_members_as_percent_of_their_mean_size": 12.9}, "LAK against r²SCAN": {"on_each_member's_sign": {"agree": 4, "disagree": 0}, "on_each_pair's_order": {"agree": 6, "disagree": 0}, "mean_difference": 0.243, "mean_absolute_difference_as_percent_of_the_mean_size": 9.6, "mean_absolute_difference_in_changes_between_members_as_percent_of_their_mean_size": 21.6}, "PBEsol+SOC against r²SCAN": {"on_each_member's_sign": {"agree": 2, "disagree": 0}, "on_each_pair's_order": {"agree": 1, "disagree": 0}, "mean_difference": 0.115, "mean_absolute_difference_as_percent_of_the_mean_size": 5.4, "mean_absolute_difference_in_changes_between_members_as_percent_of_their_mean_size": 56.2}}}, {"quantity": "the work of adhesion (the least, where several interfaces were parted), in J/m²", "methods_and_checks": ["Plane-wave DFT, at 0 K, with the other methods as single points. Works of adhesion missed our lab check, on 12 similar pairs, nearly all with Cu. Clean cells at 0 K differed from the measurements, most of which were made hot, by 99% of their size on average (10 too high)."], "members": [{"member": "1 atomic plane of TiN(001)", "note": "15:12:15 cells of W:TiN:W, with their closest rows of metal atoms 8° apart and strains of up to 2.2%. The TiN is partly rebuilt, with its atoms 1.2 Å from its crystal's sites on average, and up to 2.6 Å.", "r²SCAN": 4.21, "PBEsol": 4.56, "RPBE": 3.51}, {"member": "2 atomic planes of TiN(001)", "note": "15:12:15 cells of W:TiN:W, with their closest rows of metal atoms 8° apart and strains of up to 2.2%.", "r²SCAN": 2.16, "PBEsol": 2.42, "RPBE": 1.63}, {"member": "4 atomic planes of TiN(001)", "note": "15:12:15 cells of W:TiN:W, with their closest rows of metal atoms 8° apart and strains of up to 2.2%.", "r²SCAN": 2.38, "PBEsol": 2.67, "RPBE": 1.83}, {"member": "6 atomic planes of TiN(001)", "note": "15:12:15 cells of W:TiN:W, with their closest rows of metal atoms 8° apart and strains of up to 2.2%.", "r²SCAN": 2.49, "PBEsol": 2.71, "RPBE": 1.9}], "agreement": {"margin": 0.05, "all methods": {"on_each_member's_sign": {"agree": 4, "disagree": 0}, "on_each_pair's_order": {"agree": 5, "disagree": 0, "too_close_to_tell": 1}}, "PBEsol against r²SCAN": {"on_each_member's_sign": {"agree": 4, "disagree": 0}, "on_each_pair's_order": {"agree": 5, "disagree": 0, "too_close_to_tell": 1}, "mean_difference": 0.28, "mean_absolute_difference_as_percent_of_the_mean_size": 10.0, "mean_absolute_difference_in_changes_between_members_as_percent_of_their_mean_size": 6.7}, "RPBE against r²SCAN": {"on_each_member's_sign": {"agree": 4, "disagree": 0}, "on_each_pair's_order": {"agree": 6, "disagree": 0}, "mean_difference": -0.593, "mean_absolute_difference_as_percent_of_the_mean_size": 21.1, "mean_absolute_difference_in_changes_between_members_as_percent_of_their_mean_size": 8.8}}}]}